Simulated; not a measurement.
{"formula": "SrPtIn2", "space_group": "Cmcm", "property": "vacancy", "of": {"defect": "In vacancy", "charge": 0}, "method": {"name": "r²SCAN supercell, relaxed in a fixed cell", "program": "dft", "known_error": "In 25 pure metals the vacancy's energy was 0.3 eV from the measured one on average and up to 1.1 eV off; no alloy or metallic compound was checked, and of magnetic compounds only two oxides, whose O vacancies were 0.3 and 0.9 eV too high."}, "notes": ["It is in a supercell of 48 atoms that repeats every 11.0 Å.", "In the compound the chemical potential of In is at most its element's, and wherever it is lower, the vacancy costs less by as much.", "The values leave out spin–orbit coupling."], "structure": {"cell": {"a": 4.492, "b": 11.007, "c": 7.953}, "sites": [["Sr", "4c", 0, 0.0606, 0.25], ["Pt", "4c", 0, 0.7796, 0.25], ["In", "8f", 0, 0.3469, 0.0542]], "relaxed_in": "r²SCAN", "starting_structure": "a calculated one from the Materials Project"}, "values": {"formation_energy_with_its_atom_put_in_its_element_eV": 1.57, "the_same_with_no_atom_moved_eV": 1.83, "element_as": "tetragonal In (space group I4/mmm)", "change_of_net_moment_muB": 0.0}, "ground_state": {"method": "r²SCAN", "program": "dft", "energy_above_hull_meV_per_atom": 0, "magnetic_order": "none"}, "notes_on_the_results": {"notes": ["Relaxing moves the nearest atoms: 3 Pt by 0.13 Å outwards; 3 In by 0.11 Å inwards.", "A learned potential (PET-OMat) gave DFT its first guess, and found no other low minimum by pushing the atoms around this vacancy."]}, "run_times": {"this_property": ["The learned potential PET-OMat, relaxations of a supercell with a vacancy (47 atoms, 1 defect position): 31 s on 16 vCPUs (AMD EPYC).", "r²SCAN relaxation in a fixed cell, 2 runs (16 k-points): 42 s (48 atoms, 4 steps) and 48 s (47 atoms, 5 steps) on 16 vCPUs (AMD EPYC).", "r²SCAN single point, 5 runs: from 24 s (47 atoms, 16 k-points) to 3.8 min (47 atoms, 144 k-points) on 16 vCPUs (AMD EPYC), summing to 6.5 min.", "r²SCAN single point (8 atoms, 96 k-points): 10 s on 4 vCPUs (AMD EPYC).", "Together these used 2.3 vCPU-hours.", "Its runs, timed or not, include those on the perfect crystal, but not any shared ones behind its element's energy."]}}